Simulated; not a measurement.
{"formula": "Ba6W2ON6", "space_group": "R-3", "property": "band gap", "method": {"name": "HSE06, without phonons or spin–orbit coupling, but for the values that name the coupling", "program": "dft", "known_error": "In our tests on 150 semiconductors to which it gave 1 to 4 eV, HSE06 missed the measured gap by 0.3 eV on average, and was up to about 1 eV too narrow in ionic ones."}, "notes": ["HSE06's band edges were sought on its k-mesh, at points where the ground state's bands lie at or near their edges, and where its own levels pointed to a narrower gap. So a place that symmetry doesn't fix is usually taken from those bands, and is only rough.", "The change that spin–orbit coupling makes to the gap is from HSE06 made self-consistent with it.", "Coordinates of k are in the reciprocal axes of the conventional cell."], "values": {"band_gap_eV": 1.56, "gap_type": "indirect", "valence_top_at": "near k = (0, 0, 1.33)", "conduction_bottom_at": "zone-boundary point k = (0, 0.5, 1)", "least_direct_gap_eV": 1.78, "least_direct_gap_at": "zone-boundary point k = (0, 0.5, 1)", "band_gap_with_spin_orbit_eV": 1.56, "least_direct_gap_with_spin_orbit_eV": 1.78}, "structure": {"cell": {"a": 8.127, "c": 17.644}, "sites": [["Ba", "18f", 0.0237, 0.4331, 0.7499], ["W", "6c", 0, 0, 0.2527], ["O", "3a", 0, 0, 0], ["N", "18f", 0.0171, 0.2344, 0.2413]], "relaxed_in": "r²SCAN", "starting_structure": "a calculated one from the Open Quantum Materials Database"}, "ground_state": {"method": "r²SCAN", "program": "dft", "energy_above_hull_meV_per_atom": 80, "band_gap_eV": 1.06, "band_gap_with_spin_orbit_eV": 1.06, "magnetic_order": "none"}, "run_times": {"this_property": ["HSE06 single point with band energies, 2 runs (15 atoms): 13 s (16 k-points, bands at 1 k-point) and 34 s (50 k-points, bands at 3 k-points) on 16 vCPUs (AMD EPYC).", "HSE06+SOC single point with band energies (15 atoms, 16 k-points, bands at 1 k-point): 88 s on 16 vCPUs (AMD EPYC).", "Together these used 36 vCPU-minutes."]}}